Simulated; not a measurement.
{"formula": "BaMg2NiGa", "space_group": "P4/mmm", "property": "electric field gradients and quadrupole couplings", "method": {"name": "r²SCAN", "program": "our DFT code", "known_error": "These runs use our DFT code's usual PAW data, as the ground state did."}, "notes": ["The gradients are for atoms at rest. Vzz is the tensor's principal value of largest size. A coupling is the size of eQVzz/h, for the isotope's tabulated quadrupole moment Q (Stone, IAEA, INDC(NDS)-0833, 2021).", "The gradients are those of the magnetic state, whose order, uneven filling of the orbitals or slight distortion can give a site a gradient or an asymmetry that the structure's symmetry forbids. Where it makes a site's atoms differ, the largest is given. An NQR line leaves out the hyperfine field of that order, which would split it.", "The remaining notes are on the crystal's structure and ground state.", "r²SCAN can give a metal moments that are too large, or that the real one lacks, and can choose the wrong order."], "caution": "Some of these results are doubtful; see the notes after them.", "values": {"sites": {"Ba": {"Vzz_1e21_V_per_m2": 0.5, "asymmetry": 0.0, "isotope": "137Ba", "quadrupole_coupling_size_MHz": 2.88, "highest_NQR_line_MHz": 1.44}, "Mg": {"Vzz_1e21_V_per_m2": -3.61, "asymmetry": 0.25, "isotope": "25Mg", "quadrupole_coupling_size_MHz": 17.4, "highest_NQR_line_MHz": 5.15}, "Ni": {"Vzz_1e21_V_per_m2": 0.65, "asymmetry": 0.0, "isotope": "61Ni", "quadrupole_coupling_size_MHz": 2.56, "highest_NQR_line_MHz": 1.28}, "Ga": {"Vzz_1e21_V_per_m2": -15.2, "asymmetry": 0.0, "Vzz_axis": "along c (towards a neighbouring Ni)", "isotope": "69Ga", "quadrupole_coupling_size_MHz": 63.0, "highest_NQR_line_MHz": 31.5}}}, "structure": {"cell": {"a": 4.997, "c": 4.715}, "sites": [["Ba", "1a", 0, 0, 0], ["Mg", "2e", 0, 0.5, 0.5], ["Ni", "1d", 0.5, 0.5, 0.5], ["Ga", "1c", 0.5, 0.5, 0]], "relaxed_in": "r²SCAN", "starting_structure": "a calculated one from the Alexandria database"}, "ground_state": {"method": "r²SCAN", "program": "our DFT code", "energy_above_hull_meV_per_atom": 83, "magnetic_order": "ferromagnetic"}, "notes_on_the_results": {"notes": ["By Löwdin's projections in our DFT code, Ga's p orbital along the axis of Vzz holds 1.08 electrons, and the two across it 0.83 each on average. These counts move charge from anions to cations, so they compare only between sites with like neighbours, and to about 0.03 electron. In our tests such counts followed large changes of a gradient, but not always those of about 10%.", "The gradient at Ni is less sure than the known error says. In our repeats of gradients over 0.3 × 10²¹ V/m² that passed our other checks, our DFT code's and VASP's sizes differed by over a quarter at 17 of 48 sites of Ni, against 4% of the sites of most other elements.", "At Ba, Mg and Ni, a coarser mesh of k-points may change the gradient by up to a quarter, or by 0.04 × 10²¹ V/m² where it is small."]}, "run_times": {"this_property": ["Our DFT code, r²SCAN single point with electric field gradients (5 atoms, 3,380 k-points, spin-polarised): 2.2 min on 4 vCPUs (Intel Xeon).", "Our DFT code, r²SCAN single point with electric field gradients on a coarser k-mesh as a check (5 atoms, 1,568 k-points, spin-polarised): 54 s on 4 vCPUs (Intel Xeon).", "Our DFT code, r²SCAN single point, 2 runs (5 atoms, 686 k-points, spin-polarised): 69 to 85 s each on 4 vCPUs.", "Together these used 23 vCPU-minutes."]}}